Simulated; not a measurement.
{"formula": "GdC2", "space_group": "I4/mmm", "property": "relaxed structure and ground state", "method": {"name": "BEEF-vdW", "program": "VASP 6.6.1", "in_general": "The crystal is relaxed with density functional theory in VASP, a plane-wave PAW code, using BEEF-vdW, a nonlocal van der Waals functional that was trained on molecules, solids and surfaces, with spin. DFT starts from a learned potential's guess (PET-MAD or PET-OMat) where that lies near the starting structure, and from the starting structure too where the guess goes far. A few collinear magnetic orders are tried wherever a moment survives, and the relaxation keeps the starting symmetry unless such an order lowers it. All this is at 0 K, for perfectly ordered crystals, without zero-point energy, spin–orbit coupling or a Hubbard U. VASP gives the energies, forces and stresses, and our own optimiser moves the atoms and the cell, with the stress corrected for the finite cutoff."}, "structure": {"cell": {"a": 3.767, "c": 6.31}, "sites": [["Gd", "2a", 0, 0, 0], ["C", "4e", 0, 0, 0.3974]], "relaxed_in": "BEEF-vdW", "starting_structure": "a calculated one from the Materials Project", "before_relaxation": {"space_group": "I4/mmm", "cell": {"a": 3.723, "c": 6.265}, "sites": [["Gd", "2a", 0, 0, 0], ["C", "4e", 0, 0, 0.3968]]}}, "values": {"volume_Å3_per_atom": 14.93, "density_g_per_cm3": 6.72, "formation_energy_eV_per_atom": -0.246, "band_gap_eV": 0.0, "magnetic_order": "antiferromagnetic", "net_spin_moment_μB_per_formula_unit": 0.0, "largest_atomic_spin_moment_μB": 6.82}, "notes_on_the_results": {"notes": ["Relaxed GdC₂: space group I4/mmm, 3 atoms in the primitive cell, 14.93 Å³ per atom, 6.72 g/cm³", "Neighbours: Gd has 10 C (2 at 2.51 and 8 at 2.74 Å) and 4 Gd at 3.77 Å. C has 1 C at 1.30 Å and 5 Gd (1 at 2.51 and 4 at 2.74 Å).", "Formation energy: −0.246 eV per atom, from hcp Gd (space group P6_3/mmc, antiferromagnetic in BEEF-vdW, unlike the real metal) and graphite (space group P6_3/mmc).", "Magnetism: antiferromagnetic, with no net moment. Spins are parallel out to 3.77 Å, and opposed in all of the Gd–Gd pairs at 4.13 Å and in none at 5.33 Å. The spins form alternating (001) layers, 3.2 Å apart. The moments within atomic spheres, whose radii are about 0.4 of each atom's shortest bond and so grow with it, are Gd ±6.82 μB.", "This is the lowest state found from eight collinear starts. On the structure relaxed from parallel spins, rougher runs with fewer k-points give the states these energies in meV per Gd, by the share of Gd–Gd pairs that are opposed: this order (none at 3.77 Å, all at 4.13 Å and none at 6.31 Å), −15.7; half at 3.77 Å, half at 4.13 Å and all at 6.31 Å, −7.2; half at 3.77 Å, half at 4.13 Å and none at 6.31 Å, −5.0; none at 3.77 Å, half at 4.13 Å and all at 6.31 Å, −2.6; all at 3.77 Å, half at 4.13 Å and none at 6.31 Å, −1.3; parallel, 0. With each relaxed and with the full k-points, this state lies 13.5 meV per Gd below parallel spins. The list leaves out further states, from −1.8 up.", "Band gap (BEEF-vdW): none, so it is a metal. The density of states at the Fermi level, averaged over about 0.1 eV, is 0.41 per eV per atom."]}, "run_times": {"this_calculation": ["VASP, BEEF-vdW single point, 11 runs (spin-polarised): from 30 s (3 atoms, 576 k-points, light settings) to 5.4 min (12 atoms, 180 k-points, light settings) on 16 vCPUs, summing to 26 min.", "The learned potential PET-OMat, finite-difference Hessian to precondition DFT's relaxation, 4 runs: from 8 s to 10 s (both of those: 3 atoms) on 4 vCPUs (Intel Xeon), summing to 36 s.", "VASP, BEEF-vdW relaxation, 4 runs (spin-polarised, 3 steps): from 94 s (3 atoms, 432 k-points) to 7.1 min (6 atoms, 1,176 k-points) on 16 vCPUs, summing to 16 min.", "VASP, BEEF-vdW single point with band energies (6 atoms, 1,176 k-points, bands at 144 k-points, spin-polarised): 4.2 min on 16 vCPUs (AMD EPYC).", "Together these used 12 vCPU-hours."]}}